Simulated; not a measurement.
{"formula": "SrPt2Ga2", "space_group": "I4/mmm", "property": "optical response and colour of a metal", "method": {"name": "r²SCAN", "program": "dft", "known_error": "In our tests on 21 metals, its reflectance near 633 nm missed the measured one by 4 percentage points in the median, but by 19 to 28 in copper, TiN and AuAl₂, and in an earlier test by 38 in VN."}, "notes": ["The spectrum is that of independent particles, without local fields or spin–orbit coupling. The free electrons' damping isn't calculated, but taken as 0.1 eV. The transitions between bands are smeared by 0.1 eV, and their lifetimes, which would smooth peaks and dips, are left out.", "A reflectance is a flat surface's at normal incidence, and the colour is that of its mirror reflection in daylight. They and ε are means over polarisations. The film is free-standing and has that mean ε, and the sunlight is AM1.5G. The sphere is far smaller than the wavelength, and a value for a range is a mean over photon energy.", "The lowest plasmon is taken as the first energy at which ε₁ rises through zero with an ε₂ under 2, or under 5 if that zero is sharp. The strongest peak of energy loss can lie far higher. Over 8 eV ε₁ often grazes zero, so the plasmon can be many eV wide, and another zero could have counted. Its energy hasn't been tested against measurement."], "caution": "The crystal's structure or ground state is in some doubt; see the notes after the results.", "values": {"unscreened_plasma_energy_of_free_electrons_eV": 6.09, "least_unscreened_plasma_energy_over_polarisations_eV": 4.7, "polarisation_of_plasmon_and_onset": "across c", "lowest_plasmon_eV": 12.93, "interband_onset_eV": null, "reflectance_percent": {"450 nm": 46, "550 nm": 61, "633 nm": 69, "650 nm": 70}, "permittivity_at_633_nm": {"ε1": -12, "ε2": 12}, "interband_ε2": {"0.5 eV": 34, "0.75 eV": 35, "1 eV": 24, "1.25 eV": 25, "1.5 eV": 21, "2 eV": 11, "3 eV": 9.2, "5 eV": 5.5}, "plasmonic_quality_−ε1/ε2_at_633_nm": 0.95, "colour_CIELAB": {"L*": 83, "a*": 2, "b*": 14, "C*": 14}, "sunlight_absorbed_by_an_opaque_piece_percent": 32, "daylight_through_a_10_nm_film_percent": 38, "width_of_hyperbolic_range_eV": 0.0, "absorption_of_a_small_sphere_in_water_um2_per_um3": {"400 to 700 nm": 25, "700 to 1350 nm": 4.7}, "mean_interband_ε2_from_800_to_2500_nm": 28}, "structure": {"cell": {"a": 4.302, "c": 10.844}, "sites": [["Sr", "2a", 0, 0, 0], ["Pt", "4e", 0, 0, 0.3739], ["Ga", "4d", 0, 0.5, 0.25]], "relaxed_in": "r²SCAN", "starting_structure": "a calculated one from the Alexandria database"}, "ground_state": {"method": "r²SCAN", "program": "dft", "energy_above_hull_meV_per_atom": 35, "magnetic_order": "none"}, "notes_on_the_results": {"notes": ["The free electrons' plasma energy is 6.09 eV (6.7 across c and 4.7 along c). The plasmon is given for light polarised across c, where the crystal conducts best. That polarisation's ε₁ first rises through zero at 4.90 eV, but with an ε₂ of 5.4 that is too damped to count as a plasmon. The lowest zero that is sharp, or has little loss, is the plasmon at 12.93 eV.", "For light polarised across c, the ε₂ of the transitions between bands is already over 1 at 0.3 eV, the lowest energy that is looked at, so no onset is given. A clear window, in which it stays under 1 just above the plasmon, is looked for only where the plasmon lies under 5 eV.", "At 633 nm, depending on the polarisation, it reflects 67% across c and 73% along c, a contrast of 6 points.", "Between 0.5 and 5 eV, a small sphere of it in water absorbs with its most prominent peak at 4.28 eV, where its cross-section for each volume is 79 μm² per μm³ and ε is −1.6 + 3.7i for the polarisation that absorbs most. The sphere's plasmon needs ε₁ near −3.5 and a small ε₂.", "From 5.57 eV to 6.10 eV, ε₁ is negative for one polarisation and positive for another, and that is the widest of several such stretches. But to count as hyperbolic it has to be larger in size than ε₂ in both, and no such range is 0.05 eV wide. Within that stretch it comes nearest at 5.79 eV, where ε is −0.44 + 3.9i across c and 0.39 + 3.6i along c.", "The remaining notes are on the crystal's structure and ground state.", "The crystal lies 35 meV per atom above another structure of this formula, one from Alexandria in space group P4/nmm."]}, "run_times": {"this_property": ["r²SCAN single point with independent-particle optics (5 atoms, 576 k-points, 84 bands, k·p interpolation between the k-points): 53 s on 4 vCPUs (AMD EPYC)."]}}